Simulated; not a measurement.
{"title": "In (adatom) + Ge (top layer) → In (top layer) + Ge (adatom), on Si(001)-2×1, with its top layer of Ge, with its path", "sort": "an adatom's exchange into the top layer", "process": "epitaxy on Si from the vapour, or its doping, pretreatment or contamination", "equation": "In (adatom) + Ge (top layer) → In (top layer) + Ge (adatom)", "surface": "Si(001)-2×1, with its top layer of Ge: rows of dimers, eight to a cell. It is clean. Before the step it holds one adatom, in the lowest place that was found outside the top layer. The displaced atom ends wherever the lowest path that was found leaves it, which needn't be its own lowest place.", "series": [{"series": "an adatom's exchange into the top layer, as the dopant changes (crystal: Si; face: (001)-2×1; cover: none; top layers: with its top layer of Ge)", "what_changes": "the dopant", "here": "In"}, {"series": "an adatom's exchange into the top layer, as the top layers change (dopant: In; crystal: Si; face: (001)-2×1; cover: none)", "what_changes": "the top layers", "here": "with its top layer of Ge"}], "method": {"slab": "The slab has 7 atomic layers, and was built at the bulk's r²SCAN+rVV10 lattice constants. Its lowest two layers are held, as is the underside's ending of H. The top's reconstruction and cover were chosen, and weren't tested against others. For this record DFT relaxed all but the 64 held atoms of the slab's 145 (InGe₁₆Si₉₆H₃₂), in a periodic cell of 15.37 by 15.37 Å at 90° (2.36 nm²) that is 22.5 Å high.", "dft": "Plane-wave PAW DFT in our DFT code, with a cutoff of 510 eV (around which the plane waves fade out), the single k-point (0.25, 0.25), Gaussian smearing of 0.02 eV and a dipole correction. Structures were converged on r²SCAN+rVV10's own forces, to 0.03 eV/Å unless a doubt says otherwise, by our optimiser, in which a learned potential only chooses the next point. Each energy is then a single point with a search for lower electronic states, magnetic ones included. The values in HSE06-D3(BJ), rev-vdW-DF2 and RPBE are such single points on r²SCAN+rVV10's structures, and not those methods' own minima or saddles. RPBE has no dispersion term, so can put a state that dispersion binds, as it does a large adsorbed molecule, far too high.", "search": "Paths were searched with the potential PET-MAD (PET-MAD-S 1.6, learned from r²SCAN without spin), with D3(BJ) added. It relaxed 30 chains of images to 5 given ends, and found 26 paths, repeats included. 3 of the lowest paths were then tried in DFT. The record gives one that runs downhill from the gas if there is one, and otherwise the lowest, preferring those without side reactions. Each saddle has a negative curvature in DFT, and was followed down on both sides. A lower path, or another reaction altogether, may exist.", "zero_point_terms": "They are harmonic, from the vibrations of 6 atoms at and around the reacting bonds, with all the others held. Each is for r²SCAN+rVV10's own states, and needn't suit a method whose value is between others. ", "warnings": "The optimiser's points go through the program's interface for dynamics, which can warn of a trajectory's energy whenever the search jumps to an unrelated structure. A real change of electronic state at a given structure shows against its single point, and is then listed as a doubt."}, "known_errors": ["This sort of step hasn't been checked against measurements. Where 17 of our saddles' energies from the gas were set against experiments, mostly for small molecules on silicon and metals, r²SCAN+rVV10 was off by 0.38 eV on average (70% of their mean size), and too low in 16. On the same structures the error was 0.30 eV (55%) in rev-vdW-DF2, 0.28 eV (51%) in RPBE.", "In 94 random steps of this kind, a second search with two to four times the tries found a path more than 0.1 eV lower, or one with no barrier, in 6, where barriers averaged 1.0 eV. Six slower ones hadn't ended, and neither search can find a mechanism that wasn't among its routes.", "On our structures, mostly of non-metals, VASP's single points repeated 133 of r²SCAN+rVV10's barriers to 0.008 eV on average (1% of their mean size), and 159 reaction energies to 0.012 eV (1%). A finer k-mesh moved such values by under 0.01 eV on average (under 1%), and by 0.17 eV at most.", "Energies are electronic ones, extrapolated to no smearing, with no zero-point, thermal or entropy terms and no spin–orbit coupling. They hold for this slab and coverage, and the slab's size wasn't varied for this case."], "doubts": ["Some of these results are doubtful; see the notes after them."], "reacting_bonds": {"site_and_mechanism": "the In adatom takes a top Ge atom's place, and pushes it out onto the surface"}, "outcome": "Two saddles were found on the path.", "values": [{"quantity": "barrier", "definition": "The energy of saddle 2 less that of the surface before the step. It's the path's largest rise from a minimum to a later saddle.", "eV": {"r²SCAN+rVV10": 1.58, "HSE06-D3(BJ)": 1.74, "rev-vdW-DF2": 1.39, "RPBE": 1.4}, "agreement": "The slab's 3 methods with dispersion span 0.35 eV, or 22% of r²SCAN+rVV10's value.", "zero_point_term_to_add_eV": {"r²SCAN+rVV10": -0.02}}, {"quantity": "reverse barrier", "definition": "The energy of saddle 2 less that of the path's end. It's the largest such rise on the way back from the path's end.", "eV": {"r²SCAN+rVV10": 0.48, "HSE06-D3(BJ)": 0.51, "rev-vdW-DF2": 0.35, "RPBE": 0.37}, "agreement": "The slab's 3 methods with dispersion span 0.16 eV, or 33% of r²SCAN+rVV10's value.", "zero_point_term_to_add_eV": {"r²SCAN+rVV10": -0.01}}, {"quantity": "reaction energy", "definition": "The energy of the path's end less that of the surface before the step. It's negative where the step releases energy. The product is the minimum in which this path ends, and may not be the lowest.", "eV": {"r²SCAN+rVV10": 1.1, "HSE06-D3(BJ)": 1.23, "rev-vdW-DF2": 1.05, "RPBE": 1.03}, "agreement": "The slab's 3 methods with dispersion agree on the sign, and span 0.18 eV, or 16% of r²SCAN+rVV10's value. RPBE, without dispersion, has the same sign as r²SCAN+rVV10.", "zero_point_term_to_add_eV": {"r²SCAN+rVV10": -0.01}}, {"quantity": "reaction energy to the lowest product found", "definition": "The same equation's energy, to the lowest product found, which DFT relaxed from a like state that this or another case had reached on the same face. This case's series take this value. In it Ge11 is bonded to Ge3, Si31 and Ge15; In145 is bonded to Si27, Si23 and Ge12.", "eV": {"r²SCAN+rVV10": 0.66, "HSE06-D3(BJ)": 0.8, "rev-vdW-DF2": 0.58, "RPBE": 0.59}, "agreement": "The slab's 3 methods with dispersion agree on the sign, and span 0.22 eV, or 33% of r²SCAN+rVV10's value. RPBE, without dispersion, has the same sign as r²SCAN+rVV10."}], "rate_constants": {"about": "log₁₀ of rates in s⁻¹ over one saddle at one site, by harmonic transition-state theory. Each takes its method's energies, and r²SCAN+rVV10's quantum vibrations of the atoms that the zero-point terms cover, with those under 50 cm⁻¹ raised to that. The spread is that of the methods with dispersion. It isn't the whole error, since tunnelling, other paths, anharmonic motion and the other atoms' entropy are left out. None is given where a barrier is too low for the theory, or from a molecule that the method binds by under 3kT. They haven't been checked against measurements, and aren't rates of growth or etching.", "tables": [{"of": "From the surface before the step over saddle 2. ", "rates": [{"celsius": 400, "log10_per_second": {"r²SCAN+rVV10": 0.9, "HSE06-D3(BJ)": -0.3, "rev-vdW-DF2": 2.3, "RPBE": 2.2}, "spread_in_decades": 2.6}, {"celsius": 600, "log10_per_second": {"r²SCAN+rVV10": 3.6, "HSE06-D3(BJ)": 2.7, "rev-vdW-DF2": 4.7, "RPBE": 4.6}, "spread_in_decades": 2.0}, {"celsius": 800, "log10_per_second": {"r²SCAN+rVV10": 5.3, "HSE06-D3(BJ)": 4.6, "rev-vdW-DF2": 6.2, "RPBE": 6.1}, "spread_in_decades": 1.6}, {"celsius": 1000, "log10_per_second": {"r²SCAN+rVV10": 6.5, "HSE06-D3(BJ)": 5.8, "rev-vdW-DF2": 7.2, "RPBE": 7.2}, "spread_in_decades": 1.4}]}, {"of": "Backwards from the path's end over saddle 2. ", "rates": [{"celsius": 400, "log10_per_second": {"r²SCAN+rVV10": 8.9, "HSE06-D3(BJ)": 8.7, "rev-vdW-DF2": 9.9, "RPBE": 9.7}, "spread_in_decades": 1.2}, {"celsius": 600, "log10_per_second": {"r²SCAN+rVV10": 9.8, "HSE06-D3(BJ)": 9.6, "rev-vdW-DF2": 10.5, "RPBE": 10.4}, "spread_in_decades": 0.9}, {"celsius": 800, "log10_per_second": {"r²SCAN+rVV10": 10.3, "HSE06-D3(BJ)": 10.1, "rev-vdW-DF2": 10.9, "RPBE": 10.8}, "spread_in_decades": 0.8}, {"celsius": 1000, "log10_per_second": {"r²SCAN+rVV10": 10.6, "HSE06-D3(BJ)": 10.5, "rev-vdW-DF2": 11.2, "RPBE": 11.1}, "spread_in_decades": 0.7}]}]}, "states": {"about": "All of these are r²SCAN+rVV10's, unless a key names another method. An atom's number is its place in the cell, and a bonded neighbour is any atom within about 1.3 times the sum of the covalent radii, which at a saddle can be a mere contact. Energies count from the surface before the step, with any arriving gas far away. An imaginary wavenumber is from DFT's curvature along a direction that the optimiser's model gave, so its size is a lower limit. Bader's charges are left out where their basins were doubtful, and on a slab with covalent bonds between like atoms, where their signs can mislead. Löwdin's are on another scale, and are too positive by the electrons that their orbitals miss, as their mean shows. Atoms' moments are Hirshfeld's. A slab's gap and edges are those of the whole thin slab at its k-points, surface states and underside included, so they aren't the material's own. Those points omit Γ, so they can overstate even the slab's gap, and serve only to compare states. The dipole is the whole cell's, and is positive where its positive end is on top.", "in_order": [{"state": "the surface before the step", "is": "a minimum", "energy_eV": 0.0, "bonded_neighbours_Å": {"Ge15": "Si27 2.40, Si31 2.40, Ge16 2.63, In145 2.74", "In145": "Ge15 2.74, Ge14 2.74"}, "loewdin_charges_e": {"Ge15": -0.02, "In145": 0.41, "mean of all atoms": 0.04}, "moments_muB": {"cell": 1.0, "Ge13": 0.54}, "gap_eV": {"r²SCAN+rVV10": 0.7, "HSE06-D3(BJ)": 1.05}, "band_edges_from_the_vacuum_eV": {"r²SCAN+rVV10": {"highest_filled": -5.0, "lowest_empty": -4.3}, "HSE06-D3(BJ)": {"highest_filled": -5.1, "lowest_empty": -4.05}}, "dipole_e_Å": 0.12}, {"state": "the path's start", "is": "a minimum", "energy_eV": 0.0}, {"state": "saddle 1", "is": "a saddle", "energy_eV": 0.23, "imaginary_wavenumber_per_cm": 63, "bonded_neighbours_Å": {"Ge15": "Si31 2.40, Si27 2.41, Ge16 2.59, In145 2.79", "In145": "Ge15 2.79, Ge14 2.90"}, "loewdin_charges_e": {"Ge15": -0.07, "In145": 0.38, "mean of all atoms": 0.04}, "moments_muB": {"cell": 1.0, "Ge13": 0.22, "Ge15": 0.21, "In145": 0.13}, "gap_eV": {"r²SCAN+rVV10": 0.19, "HSE06-D3(BJ)": 0.4}, "dipole_e_Å": 0.16}, {"state": "intermediate 1", "is": "a minimum", "energy_eV": 0.12, "other_bonds_since_the_reactants": "Ge11–In145 formed, and Ge14–In145 parted"}, {"state": "saddle 2", "is": "a saddle", "energy_eV": 1.58, "imaginary_wavenumber_per_cm": 22, "bonded_neighbours_Å": {"Ge15": "In145 2.57, Si31 2.60, Ge3 2.63, Ge16 2.70", "In145": "Si27 2.57, Si31 2.83, Ge15 2.57"}, "loewdin_charges_e": {"Ge15": 0.03, "In145": 0.23, "mean of all atoms": 0.04}, "moments_muB": {"cell": -1.0, "Ge16": -0.18, "Ge15": -0.14, "Ge7": -0.11, "Si19": -0.11}, "gap_eV": {"r²SCAN+rVV10": 0.26, "HSE06-D3(BJ)": 0.49}, "dipole_e_Å": -0.03, "other_bonds_since_the_reactants": "Ge3–Ge15, Si27–In145 and Si31–In145 formed, and Ge14–In145 and Ge15–Si27 parted"}, {"state": "the path's end", "is": "a minimum", "energy_eV": 1.1, "bonded_neighbours_Å": {"Ge15": "Ge16 2.45, Ge4 2.65, In145 2.89", "In145": "Si31 2.55, Si27 2.57, Ge15 2.89, Ge16 2.90"}, "loewdin_charges_e": {"Ge15": 0.14, "In145": 0.24, "mean of all atoms": 0.04}, "moments_muB": {"cell": -1.0, "Ge15": -0.25, "Ge4": -0.22, "Ge16": -0.11}, "gap_eV": {"r²SCAN+rVV10": 0.44, "HSE06-D3(BJ)": 0.73}, "dipole_e_Å": 0.06, "other_bonds_since_the_reactants": "Ge4–Ge15, Ge16–In145, Si27–In145 and Si31–In145 formed, and Ge14–In145, Ge15–Si27 and Ge15–Si31 parted"}]}, "structures": {"about": "Positions in Å of the reacting groups and the atoms that hold them, with the vacuum along +z. The slab is periodic in its plane, so two bonded atoms may be printed a cell apart. The minima and saddles are r²SCAN+rVV10's.", "the path's start": "Ge3 8.17 15.35 15.37; Ge4 10.56 15.37 14.61; Ge14 3.27 11.53 15.12; Ge15 8.35 11.53 14.85; Ge16 10.90 11.53 15.49; Si27 7.76 9.48 13.74; Si31 7.76 13.58 13.74; In145 5.87 11.54 16.01", "saddle 1": "Ge3 8.18 15.36 15.38; Ge4 10.56 15.37 14.61; Ge14 3.31 11.53 15.20; Ge15 8.41 11.53 14.90; Ge16 10.94 11.53 15.47; Si27 7.77 9.51 13.76; Si31 7.77 13.56 13.77; In145 6.00 11.45 16.30", "saddle 2": "Ge3 8.37 15.43 15.36; Ge4 10.72 15.46 14.53; Ge14 3.42 11.49 15.37; Ge15 8.82 12.95 16.13; Ge16 11.14 11.74 15.49; Si27 7.64 9.31 13.75; Si31 7.90 13.59 13.78; In145 7.05 11.32 15.24", "the path's end": "Ge3 8.09 15.49 15.41; Ge4 10.60 15.26 14.84; Ge14 3.30 11.55 15.40; Ge15 10.42 13.23 16.54; Ge16 11.46 11.52 15.14; Si27 7.81 9.49 13.85; Si31 7.68 13.77 13.77; In145 8.57 11.68 14.95"}, "notes_on_the_results": {"doubts": ["The program warned of the electronic state or energy of the lowest product (unconfirmed state).", "The program warned of the lowest product in HSE06-D3(BJ) (gap may close).", "The program warned of the electronic state or energy of saddle 2 (unconfirmed state)."]}, "run_times": ["relaxations with the learned potential PET-MAD and D3(BJ), 5 runs (145 atoms): 55 to 128 s each on 8 vCPUs (AMD EPYC, Intel Xeon).", "r²SCAN+rVV10 relaxation in our DFT code, with the learned potential PET-MAD choosing the steps, 11 runs (145 atoms): 226 to 745 s each on 16 vCPUs (AMD EPYC, Intel Xeon).", "r²SCAN+rVV10 single point in our DFT code, with a search for lower electronic states, 16 runs (145 atoms): 133 to 477 s each on 16 vCPUs (AMD EPYC, Intel Xeon).", "search for the step's paths with the learned potential PET-MAD and D3(BJ) (145 atoms): 3,999 s on 16 vCPUs (Intel Xeon).", "r²SCAN+rVV10 search for saddles and their ends in our DFT code, with the learned potential PET-MAD choosing the steps (145 atoms): 10,074 s on 16 vCPUs (AMD EPYC).", "rev-vdW-DF2 single point in our DFT code, with a search for lower electronic states, 2 runs (145 atoms): 143 to 285 s each on 16 vCPUs (AMD EPYC).", "RPBE single point in our DFT code, with a search for lower electronic states, 2 runs (145 atoms): 129 to 182 s each on 16 vCPUs (AMD EPYC).", "HSE06-D3(BJ) single point in our DFT code, with a search for lower electronic states (145 atoms): 25 s on one H100.", "HSE06-D3(BJ) single point in our DFT code, with a search for lower electronic states (145 atoms): 19 s on one H200.", "rev-vdW-DF2 single points on 3 structures in our DFT code, with a search for lower electronic states (145 atoms): 924 s on 16 vCPUs (Intel Xeon).", "RPBE single points on 3 structures in our DFT code, with a search for lower electronic states (145 atoms): 478 s on 16 vCPUs (AMD EPYC).", "HSE06-D3(BJ) single points on 3 structures in our DFT code, with a search for lower electronic states (145 atoms): 71 s on one H200.", "r²SCAN+rVV10 force constants by finite differences in our DFT code, 4 runs (145 atoms): 1,082 to 1,901 s each on 16 vCPUs (AMD EPYC, Intel Xeon)."]}